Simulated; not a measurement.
{"formula": "Ca5Au6Si4", "space_group": "Cm", "property": "Mössbauer parameters", "of": {"nucleus": "197Au"}, "method": {"name": "r²SCAN", "program": "dft", "known_error": "Those of linear gold(I) were 11 to 38% too small, and those of square-planar gold(III) up to 1.9 mm/s off, most of all where the measured one is near zero."}, "notes": ["Spin–orbit coupling is left out, which can move the gradients at and beside Au. In our tests it moved some heavy elements' by next to nothing, and Bi's in Bi₂Se₃ by over half.", "The line was fitted to shifts from −1.47 to +2.45 mm/s, so one outside that range may be further off."], "values": {"sites": {"Au1": {"isomer_shift_mm_per_s": null, "quadrupole_splitting_mm_per_s": -1.12, "Vzz_1e21_V_per_m2": -9.84, "asymmetry": 0.67, "Vzz_axis": "towards a neighbouring Si"}, "Au2": {"isomer_shift_mm_per_s": null, "quadrupole_splitting_mm_per_s": 4.9, "Vzz_1e21_V_per_m2": 46.1, "asymmetry": 0.15, "Vzz_axis": "at 89° to its shortest bond (to Si)"}, "Au3": {"isomer_shift_mm_per_s": null, "quadrupole_splitting_mm_per_s": -2.91, "Vzz_1e21_V_per_m2": -26.0, "asymmetry": 0.58, "Vzz_axis": "towards a neighbouring Si"}, "Au4": {"isomer_shift_mm_per_s": null, "quadrupole_splitting_mm_per_s": 4.99, "Vzz_1e21_V_per_m2": 46.9, "asymmetry": 0.13, "Vzz_axis": "at 90° to its shortest bond (to Si)"}, "Au5": {"isomer_shift_mm_per_s": null, "quadrupole_splitting_mm_per_s": 4.76, "Vzz_1e21_V_per_m2": 44.3, "asymmetry": 0.28, "Vzz_axis": "at 88° to its shortest bond (to Si)"}, "Au6": {"isomer_shift_mm_per_s": null, "quadrupole_splitting_mm_per_s": -1.53, "Vzz_1e21_V_per_m2": -14.3, "asymmetry": 0.29, "Vzz_axis": "along c"}, "Au7": {"isomer_shift_mm_per_s": null, "quadrupole_splitting_mm_per_s": 4.86, "Vzz_1e21_V_per_m2": 45.7, "asymmetry": 0.08, "Vzz_axis": "at 90° to its shortest bond (to Si)"}, "Au8": {"isomer_shift_mm_per_s": null, "quadrupole_splitting_mm_per_s": 4.43, "Vzz_1e21_V_per_m2": 40.3, "asymmetry": 0.47, "Vzz_axis": "at 90° to its shortest bond (to Si)"}, "Au9": {"isomer_shift_mm_per_s": null, "quadrupole_splitting_mm_per_s": 4.89, "Vzz_1e21_V_per_m2": 46.0, "asymmetry": 0.12, "Vzz_axis": "at 89° to its shortest bond (to Si)"}, "Au10": {"isomer_shift_mm_per_s": null, "quadrupole_splitting_mm_per_s": -3.45, "Vzz_1e21_V_per_m2": -29.8, "asymmetry": 0.76, "Vzz_axis": "towards a neighbouring Si"}, "Au11": {"isomer_shift_mm_per_s": null, "quadrupole_splitting_mm_per_s": 4.94, "Vzz_1e21_V_per_m2": 46.3, "asymmetry": 0.16, "Vzz_axis": "at 90° to its shortest bond (to Si)"}, "Au12": {"isomer_shift_mm_per_s": null, "quadrupole_splitting_mm_per_s": -4.51, "Vzz_1e21_V_per_m2": -40.4, "asymmetry": 0.57, "Vzz_axis": "along b"}}}, "structure": {"cell": {"a": 10.519, "b": 4.455, "c": 26.51, "beta": 97.35}, "sites": [["Ca", "2a", 0, 0, 0], ["Ca", "2a", 0.0479, 0, 0.5141], ["Ca", "2a", 0.1965, 0, 0.3942], ["Ca", "2a", 0.2524, 0, 0.9168], ["Ca", "2a", 0.4052, 0, 0.7975], ["Ca", "2a", 0.4463, 0, 0.312], ["Ca", "2a", 0.6003, 0, 0.1979], ["Ca", "2a", 0.657, 0, 0.7188], ["Ca", "2a", 0.8012, 0, 0.5933], ["Ca", "2a", 0.8459, 0, 0.1144], ["Au", "2a", 0.0987, 0, 0.8047], ["Au", "2a", 0.1361, 0, 0.1185], ["Au", "2a", 0.143, 0, 0.6356], ["Au", "2a", 0.3129, 0, 0.032], ["Au", "2a", 0.3291, 0, 0.5068], ["Au", "2a", 0.4981, 0, 0.5988], ["Au", "2a", 0.5137, 0, 0.4256], ["Au", "2a", 0.5443, 0, 0.9204], ["Au", "2a", 0.7365, 0, 0.3151], ["Au", "2a", 0.7411, 0, 0.838], ["Au", "2a", 0.9141, 0, 0.2281], ["Au", "2a", 0.9387, 0, 0.7088], ["Si", "2a", 0.1526, 0, 0.274], ["Si", "2a", 0.2966, 0, 0.2036], ["Si", "2a", 0.3678, 0, 0.6769], ["Si", "2a", 0.5521, 0, 0.0772], ["Si", "2a", 0.6965, 0, 0.0061], ["Si", "2a", 0.7516, 0, 0.47], ["Si", "2a", 0.8962, 0, 0.4004], ["Si", "2a", 0.9616, 0, 0.8831]], "relaxed_in": "r²SCAN", "starting_structure": "a calculated one from the Materials Project"}, "ground_state": {"method": "r²SCAN", "program": "dft", "energy_above_hull_meV_per_atom": 5, "magnetic_order": "none"}, "notes_on_the_results": {"notes": ["The parameters are for atoms at rest. Velocities are for the γ ray of 77.3 keV. The splitting has the sign of eQVzz, for the ground level's tabulated quadrupole moment Q of +547 mb (Stone, IAEA, INDC(NDS)-0833, 2021). A site's number counts its element's sites in the structure's order.", "At Au1 the isomer shift comes out as +4.30 mm/s.", "At Au2 the isomer shift comes out as +4.27 mm/s.", "At Au3 the isomer shift comes out as +4.93 mm/s.", "At Au4 the isomer shift comes out as +4.38 mm/s.", "At Au5 the isomer shift comes out as +4.48 mm/s.", "At Au6 the isomer shift comes out as +4.21 mm/s.", "At Au7 the isomer shift comes out as +4.29 mm/s.", "At Au8 the isomer shift comes out as +4.37 mm/s.", "At Au9 the isomer shift comes out as +4.30 mm/s.", "At Au10 the isomer shift comes out as +5.07 mm/s.", "At Au11 the isomer shift comes out as +4.28 mm/s.", "At Au12 the isomer shift comes out as +4.66 mm/s.", "By Löwdin's projections in the DFT code, Au11's d orbitals hold 9.60 electrons, and dxy + dx²−y² − (dxz + dyz)/2 − dz² is −0.05, with z along the axis of Vzz; Au2's d orbitals hold 9.60 electrons, and dxy + dx²−y² − (dxz + dyz)/2 − dz² is −0.05, with z along the axis of Vzz; Au4's d orbitals hold 9.61 electrons, and dxy + dx²−y² − (dxz + dyz)/2 − dz² is −0.06, with z along the axis of Vzz. These counts move charge from anions to cations, so they compare only between sites with like neighbours, and to about 0.03 electron. A positive imbalance makes Vzz more positive, but uneven p orbitals, which aren't counted, often outweigh it.", "The isomer shift is against a source in Pt, from the density at the nucleus by a straight line that is fitted to the measured shifts of 12 sites. It misses those by nearly a fifth of their range, so the shift isn't given as a value."]}, "run_times": {"this_property": ["r²SCAN single point with electric field gradients (30 atoms, 192 k-points): 2.7 min on 16 vCPUs (Intel Xeon).", "r²SCAN single point with electric field gradients on a coarser k-mesh as a check (30 atoms, 96 k-points): 7.6 min on 4 vCPUs (Intel Xeon).", "r²SCAN single point (30 atoms, 150 k-points): 2.3 min on 16 vCPUs (Intel Xeon).", "Together these used 1.8 vCPU-hours."]}}